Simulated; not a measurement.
{"material": "amorphous SiO₂/largely crystalline HfO₂ with an oxide layer of 75% Nb and 25% Sr", "family": "dipole layers between amorphous silica and largely crystalline hafnia", "design": {"dopant": "Sr", "codopant": "Nb", "share": 75}, "added_cations_1e14_per_cm2": {"Nb": 5.44, "Sr": 1.81}, "method": "Learned potentials made this structure. NEP89 quenched the two films, and PET-MAD relaxed them, and then, with every mass set to 25 u, melted the middle of the stack at 5000 K, held it at 3200 K for 4.5 ps, cooled it to 1400 K in 9 ps and then to 100 K, and relaxed it. r²SCAN at 500 eV (PAW, Γ point, dipole correction) then relaxed it for up to 12 steps, towards 0.12 eV/Å. Atoms tagged 0 stayed where the potentials put them, and those tagged 2 moved as one body. The undoped stacks' and crystalline oxides' values were calculated beforehand in the DFT code, with the same PAW files. A threshold shift is the vacuum step of a blank, which is the same stack with a layer of HfO₂, less this stack's.", "check_against_measurements": "This method missed its check: for six elements, differences between mean shifts were 0.32 V off, where 0.25 was allowed and predicting no change gives 0.44. That supports a large change's direction, and not its size. The other quantities are unchecked. No measured shift was compared for Nb. Measured with Sr alone, in other stacks: the most negative of five caps of unknown dose (Kirsch et al., Applied Physics Letters, 2008), whose shifts were 0.25 to 0.6 V in size (Sivasubramani et al., VLSI Symposium 2007).", "limits": "There is no silicon channel, gate metal or fixed charge, and the layer was put at the interface by hand. The potentials have no explicit long-range electrostatics. PET-MAD's energies favour large dipoles more than r²SCAN's do, so it probably exaggerates differences between layers. The slab's free faces can set its gap. The melt's height is fixed by an assumed volume for each oxide, which the added thickness mostly repeats.", "note": "This is one small glass. Its step scatters from glass to glass by 0.6 to 1.2 V, depending on the layer, so only the mean of many is a prediction. A state's shares are as the DFT code divides it among the atoms, and another division would give other shares.", "zero_of_the_shifts": "The blank only adds HfO₂ to HfO₂, which should shift nothing, yet its vacuum step lies 0.26 ± 0.05 V from that of the stack with no layer, for an unknown cause. So the zero of these shifts is unsure by about that much, and those from the blank were mostly more negative than the measured ones.", "threshold_shift_of_all_cells_V": {"mean": -0.516, "standard_error": 0.071, "cells": 128, "mean_from_the_stack_with_no_layer": -0.252}, "r2SCAN": {"vacuum_step_hafnia_less_silica_eV": -0.744, "slab_gap_eV": 3.37, "highest_filled_state_shares": {"O": 0.95, "Si": 0.0, "Hf": 0.04, "Nb": 0.0, "Sr": 0.0}, "lowest_empty_state_shares": {"O": 0.33, "Si": 0.01, "Hf": 0.04, "Nb": 0.62, "Sr": 0.0}, "threshold_shift_V": -0.645, "largest_force_left_eV_per_angstrom": 0.119, "dopants": {"Nb": {"effective_coordination_number": 5.35, "oxygen_bond_angstrom": 1.961, "share_of_its_oxygens_on_Si": 0.31, "share_of_its_oxygens_on_Hf": 0.46}, "Sr": {"effective_coordination_number": 5.56, "oxygen_bond_angstrom": 2.577, "share_of_its_oxygens_on_Si": 0.45, "share_of_its_oxygens_on_Hf": 0.18}}, "Si_O_Si_bridges": 42, "oxygens_on_one_Si": 12, "O_O_bonds": 0}, "structure_from_the_learned_potentials": {"cell_angstrom": [10.5, 10.5, 30.0], "elements": "O O O Si O O Si Si O O O O O O Si O O Si Si O O O Si O O Si Si Si Si O O O Si Si O O O O O O O O O Si O Si O O O O O O Si Si Si O Si O Si O Si O O Si O Si Si O O O O O O O Hf O O O Hf O O O Hf O O O O Hf Hf Hf O Hf Hf Hf O Hf Hf O Hf O Hf Hf O O O Hf Hf O O O O O Hf O O O Hf O O O Hf Hf O Hf O Hf Hf O O O O O O O O O Hf O O O O O O O Nb Nb O O Nb O O O O O O Nb Nb O O Nb O O Sr O O O O Sr O", "tags": "0010101110110011100001100000111101010111100011001100110001111111000011002121222112111212221121211121112122122111121222122221211111122211222212121111111111111111111111111", "positions_angstrom": [[1.993, 1.491, 9.055], [4.124, 2.274, 7.658], [1.194, 10.241, 11.754], [9.264, 4.665, 6.134], [9.983, 8.519, 12.853], [5.684, 2.677, 5.627], [4.874, 10.251, 9.695], [2.332, 3.332, 11.355], [8.075, 1.298, 10.106], [8.797, 4.752, 7.689], [8.485, 9.31, 10.507], [0.48, 5.643, 9.698], [2.145, 7.383, 8.118], [10.11, 0.345, 8.811], [6.221, 6.845, 13.039], [1.411, 6.459, 18.439], [3.247, 3.53, 10.01], [0.971, 0.713, 8.048], [4.201, 2.12, 6.053], [4.209, 0.537, 5.69], [8.827, 8.846, 6.144], [2.714, 4.413, 12.48], [8.658, 10.487, 9.38], [0.707, 1.694, 6.765], [6.186, 9.282, 6.123], [2.077, 8.446, 6.886], [9.853, 7.606, 6.454], [4.667, 9.713, 6.511], [2.606, 4.426, 14.093], [2.974, 7.473, 15.657], [6.368, 5.539, 12.073], [6.867, 4.557, 9.692], [0.854, 7.152, 9.083], [7.313, 4.504, 11.29], [7.365, 2.613, 7.758], [2.051, 8.099, 12.933], [4.688, 10.034, 8.1], [3.415, 10.174, 10.368], [3.627, 10.232, 12.95], [0.862, 8.042, 10.446], [2.724, 1.868, 11.924], [10.065, 7.369, 8.08], [2.804, 2.816, 5.48], [7.881, 3.848, 8.675], [5.486, 1.216, 10.161], [6.813, 1.492, 11.081], [1.689, 9.894, 7.49], [1.978, 3.761, 7.757], [8.897, 4.938, 11.453], [7.134, 8.071, 12.477], [3.549, 8.567, 6.21], [7.71, 10.076, 8.147], [2.724, 0.26, 11.717], [10.129, 4.441, 10.42], [2.926, 2.761, 8.625], [8.186, 3.61, 5.461], [1.425, 3.113, 6.371], [5.859, 9.12, 10.354], [6.172, 9.591, 16.08], [6.766, 6.332, 14.491], [7.108, 9.268, 11.398], [6.915, 2.966, 11.754], [6.913, 0.237, 12.142], [0.835, 8.658, 11.972], [9.304, 6.249, 5.717], [7.235, 2.443, 6.135], [7.643, 9.903, 6.536], [7.726, 0.898, 5.845], [9.224, 3.419, 9.545], [0.741, 3.489, 11.116], [0.268, 4.088, 5.801], [0.856, 7.983, 5.902], [8.287, 4.846, 24.486], [1.52, 10.452, 18.739], [1.743, 3.094, 24.11], [1.46, 3.046, 18.821], [8.285, 1.347, 24.482], [0.272, 10.095, 22.725], [9.658, 8.344, 23.012], [6.9, 8.343, 20.656], [5.756, 8.443, 17.111], [0.27, 3.096, 22.723], [9.411, 8.644, 14.757], [10.306, 7.118, 15.662], [9.379, 4.827, 20.818], [2.994, 10.102, 22.527], [4.115, 8.361, 20.857], [1.744, 10.095, 24.113], [1.744, 6.593, 24.106], [6.994, 6.594, 24.114], [4.252, 3.072, 18.959], [2.855, 3.136, 20.4], [4.41, 8.346, 23.009], [5.522, 8.312, 19.074], [3.038, 8.346, 24.479], [8.04, 10.056, 20.429], [8.016, 6.587, 20.41], [5.132, 9.428, 14.809], [6.991, 3.094, 24.111], [6.692, 6.561, 18.912], [7.962, 3.06, 20.409], [0.111, 4.84, 19.105], [0.595, 1.345, 24.539], [6.854, 4.756, 20.597], [3.038, 4.844, 24.477], [9.658, 1.345, 23.011], [2.865, 10.102, 20.374], [5.847, 8.348, 24.539], [5.52, 3.093, 22.721], [4.125, 1.328, 20.836], [9.408, 1.32, 20.852], [2.704, 4.74, 16.873], [5.487, 1.278, 19.16], [2.996, 6.596, 22.523], [4.681, 7.292, 13.204], [5.522, 6.596, 22.724], [4.405, 1.344, 23.011], [0.597, 4.847, 24.536], [1.641, 8.325, 20.37], [8.246, 10.095, 22.528], [6.993, 10.095, 24.111], [9.656, 4.845, 23.012], [8.288, 8.345, 24.484], [5.454, 4.863, 19.099], [0.597, 8.342, 24.537], [2.826, 6.59, 20.35], [0.161, 8.308, 19.061], [0.161, 4.467, 17.002], [4.196, 6.587, 18.937], [1.554, 1.399, 20.683], [5.639, 4.954, 17.047], [8.244, 6.595, 22.528], [0.272, 6.594, 22.717], [5.846, 4.844, 24.536], [6.839, 1.346, 20.717], [1.62, 4.9, 20.496], [4.409, 4.844, 23.007], [5.844, 1.344, 24.537], [2.991, 3.09, 22.524], [3.037, 1.346, 24.487], [4.133, 4.847, 20.849], [8.242, 3.098, 22.527], [4.218, 10.088, 18.924], [5.524, 10.096, 22.718], [1.364, 10.441, 16.632], [5.889, 4.783, 15.293], [1.114, 8.585, 17.206], [10.392, 10.18, 15.393], [1.67, 3.257, 16.742], [6.84, 3.279, 15.135], [6.761, 10.146, 18.9], [7.689, 9.343, 15.471], [2.021, 3.049, 14.765], [9.475, 6.627, 18.941], [2.554, 9.98, 15.283], [1.49, 6.544, 16.362], [0.194, 1.374, 19.299], [1.662, 5.594, 14.632], [9.419, 8.358, 20.838], [3.515, 8.574, 14.108], [9.446, 2.982, 18.981], [2.632, 1.538, 16.809], [8.13, 1.9, 16.758], [0.144, 1.516, 17.206], [4.211, 4.381, 14.514], [5.981, 0.658, 16.568], [9.557, 10.151, 18.953], [4.209, 1.359, 14.869], [6.767, 2.911, 18.684]]}, "structure_after_r2SCAN": {"cell_angstrom": [10.5, 10.5, 30.0], "elements": "O O O Si O O Si Si O O O O O O Si O O Si Si O O O Si O O Si Si Si Si O O O Si Si O O O O O O O O O Si O Si O O O O O O Si Si Si O Si O Si O Si O O Si O Si Si O O O O O O O Hf O O O Hf O O O Hf O O O O Hf Hf Hf O Hf Hf Hf O Hf Hf O Hf O Hf Hf O O O Hf Hf O O O O O Hf O O O Hf O O O Hf Hf O Hf O Hf Hf O O O O O O O O O Hf O O O O O O O Nb Nb O O Nb O O O O O O Nb Nb O O Nb O O Sr O O O O Sr O", "tags": "0010101110110011100001100000111101010111100011001100110001111111000011002121222112111212221121211121112122122111121222122221211111122211222212121111111111111111111111111", "positions_angstrom": [[1.993, 1.491, 9.055], [4.124, 2.274, 7.658], [1.258, 10.18, 11.83], [9.264, 4.665, 6.134], [10.104, 8.367, 12.859], [5.684, 2.677, 5.627], [4.877, 10.23, 9.695], [2.397, 3.299, 11.346], [8.063, 1.307, 10.084], [8.797, 4.752, 7.689], [8.517, 9.324, 10.5], [0.483, 5.641, 9.687], [2.145, 7.383, 8.118], [10.11, 0.345, 8.811], [6.354, 6.813, 13.029], [1.764, 6.338, 18.413], [3.288, 3.52, 9.993], [0.971, 0.713, 8.048], [4.201, 2.12, 6.053], [4.209, 0.537, 5.69], [8.827, 8.846, 6.144], [2.893, 4.337, 12.459], [8.66, 10.495, 9.373], [0.707, 1.694, 6.765], [6.186, 9.282, 6.123], [2.077, 8.446, 6.886], [9.853, 7.606, 6.454], [4.667, 9.713, 6.511], [2.899, 4.311, 14.072], [3.2, 7.401, 15.603], [6.443, 5.491, 12.092], [6.889, 4.543, 9.711], [0.854, 7.152, 9.083], [7.363, 4.458, 11.297], [7.365, 2.613, 7.758], [2.192, 8.025, 12.899], [4.688, 10.034, 8.1], [3.412, 10.124, 10.346], [3.762, 10.19, 12.903], [0.912, 8.034, 10.44], [2.746, 1.816, 11.878], [10.065, 7.369, 8.08], [2.804, 2.816, 5.48], [7.881, 3.848, 8.675], [5.473, 1.199, 10.171], [6.811, 1.472, 11.074], [1.689, 9.894, 7.49], [1.978, 3.761, 7.757], [8.942, 4.888, 11.464], [7.213, 8.039, 12.414], [3.549, 8.567, 6.21], [7.71, 10.076, 8.147], [2.783, 0.21, 11.728], [10.165, 4.424, 10.417], [2.926, 2.761, 8.625], [8.186, 3.61, 5.461], [1.425, 3.113, 6.371], [5.883, 9.11, 10.336], [6.4, 9.474, 15.996], [6.984, 6.33, 14.454], [7.135, 9.258, 11.378], [6.93, 2.935, 11.758], [6.927, 0.219, 12.13], [0.945, 8.586, 11.986], [9.304, 6.249, 5.717], [7.235, 2.443, 6.135], [7.643, 9.903, 6.536], [7.726, 0.898, 5.845], [9.251, 3.414, 9.528], [0.806, 3.513, 11.122], [0.268, 4.088, 5.801], [0.856, 7.983, 5.902], [8.648, 4.704, 24.423], [1.884, 10.335, 18.678], [2.104, 2.952, 24.047], [1.802, 2.908, 18.792], [8.646, 1.205, 24.419], [0.632, 9.953, 22.662], [10.019, 8.202, 22.949], [7.258, 8.207, 20.582], [6.004, 8.333, 17.04], [0.63, 2.954, 22.66], [9.63, 8.467, 14.778], [10.552, 6.957, 15.682], [9.732, 4.68, 20.763], [3.355, 9.96, 22.464], [4.479, 8.221, 20.786], [2.105, 9.953, 24.05], [2.105, 6.451, 24.043], [7.355, 6.452, 24.051], [4.6, 2.935, 18.888], [3.222, 2.999, 20.342], [4.771, 8.204, 22.946], [5.869, 8.174, 19.007], [3.399, 8.204, 24.416], [8.392, 9.918, 20.358], [8.362, 6.446, 20.346], [5.335, 9.338, 14.738], [7.352, 2.952, 24.048], [7.048, 6.426, 18.834], [8.313, 2.926, 20.347], [0.471, 4.701, 19.075], [0.956, 1.203, 24.476], [7.207, 4.62, 20.528], [3.399, 4.702, 24.414], [10.018, 1.203, 22.948], [3.225, 9.966, 20.314], [6.208, 8.206, 24.476], [5.881, 2.951, 22.658], [4.483, 1.196, 20.77], [9.766, 1.186, 20.794], [3.048, 4.614, 16.828], [5.846, 1.142, 19.1], [3.357, 6.454, 22.46], [4.806, 7.21, 13.172], [5.883, 6.454, 22.661], [4.766, 1.202, 22.948], [0.958, 4.705, 24.473], [2.006, 8.199, 20.312], [8.606, 9.953, 22.465], [7.354, 9.953, 24.048], [10.017, 4.703, 22.948], [8.649, 8.203, 24.421], [5.81, 4.729, 19.034], [0.958, 8.2, 24.474], [3.19, 6.455, 20.295], [0.505, 8.156, 19.034], [0.518, 4.371, 16.974], [4.546, 6.442, 18.87], [1.904, 1.264, 20.645], [5.975, 4.803, 16.969], [8.605, 6.453, 22.465], [0.633, 6.452, 22.654], [6.207, 4.702, 24.473], [7.196, 1.204, 20.654], [1.985, 4.764, 20.449], [4.77, 4.702, 22.944], [6.205, 1.202, 24.474], [3.352, 2.948, 22.461], [3.398, 1.204, 24.424], [4.499, 4.708, 20.779], [8.603, 2.956, 22.464], [4.572, 9.958, 18.874], [5.885, 9.954, 22.655], [1.616, 10.319, 16.612], [6.202, 4.701, 15.212], [1.398, 8.451, 17.171], [10.614, 9.991, 15.417], [2.017, 3.129, 16.71], [7.242, 3.268, 15.036], [7.125, 10.01, 18.82], [7.906, 9.196, 15.391], [2.323, 2.928, 14.727], [9.824, 6.479, 18.896], [2.78, 9.91, 15.236], [1.759, 6.415, 16.342], [0.545, 1.252, 19.269], [1.954, 5.474, 14.623], [9.774, 8.22, 20.78], [3.678, 8.505, 14.064], [9.803, 2.849, 18.93], [2.938, 1.422, 16.775], [8.446, 1.79, 16.651], [0.465, 1.409, 17.145], [4.518, 4.243, 14.435], [6.267, 0.544, 16.487], [9.926, 10.02, 18.903], [4.471, 1.251, 14.82], [7.131, 2.771, 18.617]]}, "run_times": ["melt and quench of 2 cells with the learned potential PET-MAD, 64 runs (169 atoms): 2,205 to 4,944 s each on 4 vCPUs (AMD EPYC, Intel Xeon).", "r²SCAN relaxation, 128 runs (169 atoms): 111 to 1,099 s each on 16 vCPUs (AMD EPYC, Intel Xeon).", "HSE06 single point, 4 runs (169 atoms): 455 to 618 s each on 16 vCPUs (AMD EPYC)."]}